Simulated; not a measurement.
{"formula": "ZrTi5Mn4", "space_group": "P4/mmm", "property": "magnetic ordering temperature, exchange couplings and magnons", "method": {"name": "r²SCAN linear response, with a classical Monte Carlo", "program": "The DFT code and UppASD 6.0.2"}, "notes": ["The spins are turned slightly, with all the electrons free to relax, and the energy is mapped on E = −Σ J e·e over pairs of unit vectors, so a positive J favours parallel spins.", "The response is on a k-mesh of 768 points, with 112 empty bands and a smearing of 0.1 eV.", "The Curie–Weiss temperature is much rougher than an ordering temperature, and can have the wrong sign where couplings compete.", "A coupling's neighbours are the number of such pairs that an atom of its first site has, on average.", "An element's sites are numbered as they come in the structure.", "The remaining notes are on the crystal's structure and ground state.", "r²SCAN can give a metal moments that are too large, or that the real one lacks, and can choose the wrong order."], "caution": "Some of these results are doubtful; see the notes after them.", "structure": {"cell": {"a": 3.021, "c": 16.373}, "sites": [["Zr", "1a", 0, 0, 0], ["Ti", "1d", 0.5, 0.5, 0.5], ["Ti", "2h", 0.5, 0.5, 0.1369], ["Ti", "2h", 0.5, 0.5, 0.3115], ["Mn", "2g", 0, 0, 0.2215], ["Mn", "2g", 0, 0, 0.4078]], "relaxed_in": "r²SCAN", "starting_structure": "a calculated one from the Alexandria database"}, "values": {"curie_temperature_K": 647, "mean_field_temperature_K": 964, "curie_weiss_temperature_K": 959, "model_keeps_the_order": true, "magnon_bandwidth_meV": 366, "mean_spins_within_spheres_μB": {"Mn1": 1.02, "Mn2": 2.33}, "chief_couplings": [{"pair": "Mn1–Mn1", "distance_Å": 3.02, "neighbours": 4, "J_meV": 15.6}, {"pair": "Mn1–Mn1", "distance_Å": 4.27, "neighbours": 4, "J_meV": 6.3}, {"pair": "Mn1–Mn1", "distance_Å": 8.42, "neighbours": 4, "J_meV": 0.5}, {"pair": "Mn2–Mn2", "distance_Å": 3.02, "neighbours": 5, "J_meV": 31.1}, {"pair": "Mn2–Mn2", "distance_Å": 4.27, "neighbours": 4, "J_meV": 7.3}, {"pair": "Mn2–Mn2", "distance_Å": 4.27, "neighbours": 4, "J_meV": 3.3}, {"pair": "Mn2–Mn2", "distance_Å": 5.23, "neighbours": 4, "J_meV": 9.5}, {"pair": "Mn1–Mn2", "distance_Å": 3.05, "neighbours": 1, "J_meV": 16.7}, {"pair": "Mn1–Mn2", "distance_Å": 4.29, "neighbours": 4, "J_meV": 5.2}]}, "ground_state": {"method": "r²SCAN", "program": "dft", "energy_above_hull_meV_per_atom": 30, "magnetic_order": "ferrimagnetic", "kind_of_order_is_decided_in_this_method": false}, "notes_on_the_results": {"notes": ["In this calculation it is a metal. The moments on Ti1 (0.89 μB), Ti2 (0.39 μB) and Ti3 (0.68 μB) count as induced, and not as spins.", "All of one atom's couplings add up to: Mn1 +142, Mn2 +285 meV. The model fades them out between 7 and 14 Å, and each sum is of the faded ones, though the chief couplings are given whole.", "In the model this order is stable against every small turn, so no spiral, canting or other order lies lower.", "Pairs with the small moments of Mn1 carry 45% of the couplings. Such moments change their size as they turn, which the model leaves out, so the temperatures are rough.", "The magnons are from linear spin-wave theory without anisotropy, and the stiffness D of ħω = Dq² is 990 meV Å², the geometric mean of three principal values that run from 370 to 1600. That is an exchange stiffness A of 6.7 pJ/m. The stiffness is for the crystal's own net moment, which is 0.38 times the sum of the model's spins. With the two so far apart, neither stiffness is given as a value. The higher magnons would be broadened by the electrons' spin flips.", "The remaining notes are on the crystal's structure and ground state.", "The magnetic order is undecided, since the lowest states are too close to rank with confidence."]}, "run_times": {"this_property": ["r²SCAN single point (10 atoms, 98 k-points, spin-polarised, light settings): 10 s on 4 vCPUs (AMD EPYC).", "r²SCAN single point with exchange couplings (10 atoms, 768 k-points, spin-polarised): 29 min on 16 vCPUs (AMD EPYC).", "UppASD, classical Heisenberg Monte Carlo temperature scan with the model's ground state and spin waves (4 spins and 620 couplings per cell, supercells of some thousands of spins): 65 s on 16 vCPUs (AMD EPYC).", "Together these used 8.0 vCPU-hours."]}}